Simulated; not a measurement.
{"formula": "CaY2Se4", "space_group": "Imma", "property": "large polarons", "method": {"name": "r²SCAN+rVV10, by Fröhlich's model and Feynman's solution of it, from the band masses, the Born charges and the vibrations at Γ, with the response to a field in r²SCAN", "program": "dft", "known_error": "In our tests on six simple semiconductors and halides, the electrons' coupling lay within 20% of the value that follows from measurements in five (listed by Devreese, arXiv:cond-mat/0004497) and was half of it in CuCl (whose measured phonon we took from memory), and holes, edges of d or f bands and compounds of Pb, Bi or Po weren't tested."}, "notes": ["Spin–orbit coupling is left out. Where an edge is made of the levels of Se, other than s levels, it can change that carrier's mass severalfold, and the other values change with the mass.", "Masses are in electron masses, at the polar phonons' energy from each band edge, and α is the Fröhlich coupling. The model leaves out short-range forces, which can trap a carrier whatever its α.", "The remaining notes are on the crystal's structure and ground state.", "The gap in r²SCAN+rVV10 is typically 20 to 30% too narrow, by our tests."], "caution": "Some of these results are doubtful; see the notes after them.", "values": {"electron_frohlich_coupling": 1.38, "electron_polaron_binding_meV": 42, "electron_polaron_mass_m_e": 0.54, "hole_frohlich_coupling": 1.94, "hole_polaron_binding_meV": 60, "hole_polaron_mass_m_e": 1.3, "mean_longitudinal_polar_phonon_meV": 30}, "structure": {"cell": {"a": 8.254, "b": 8.269, "c": 11.444}, "sites": [["Ca", "4a", 0, 0, 0], ["Y", "4b", 0, 0, 0.5], ["Y", "4c", 0.25, 0.25, 0.25], ["Se", "8h", 0, 0.0113, 0.2534], ["Se", "8i", 0.2434, 0.25, 0.5011]], "relaxed_in": "r²SCAN+rVV10", "starting_structure": "a calculated one from the Alexandria database"}, "ground_state": {"method": "r²SCAN+rVV10", "program": "dft", "energy_above_hull_meV_per_atom": 18, "magnetic_order": "none"}, "notes_on_the_results": {"notes": ["ε∞ is 5.89 and ε₀ is 13.5, and 1/ε∞ − 1/ε₀, as a mean over directions, is 0.0959. The longitudinal polar modes that screen most lie at about 30 meV.", "Electrons, at Γ: the conductivity mass is 0.40, and α uses ⟨√m⟩² = 0.46. Summed over the polar modes, α is 1.38, and with a mean phonon of 30 meV the length √(ħ/2mω) is 16.6 Å. The polaron is bound by 42.3 meV, and its mass is 0.54. With the band's anisotropy, the coupling is taken to add to the polaron's mass as α = 1.59 would in a round band. By direction and band, the masses run from about 0.29 to 1.6 or more, so one mass stands for them only roughly.", "Holes, at Γ: the conductivity mass is 0.75, and α uses ⟨√m⟩² = 0.90. Summed over the polar modes, α is 1.94, and with a mean phonon of 30 meV the length √(ħ/2mω) is 11.9 Å. The polaron is bound by 59.6 meV, and its mass is 1.3. With the band's anisotropy, the coupling is taken to add to the polaron's mass as α = 2.54 would in a round band. By direction and band, the masses run from about 0.33 to 2.7 or more, so one mass stands for them only roughly.", "With so narrow a calculated gap, ε∞ and a light band's mass can be far off, and the polarons' values with them.", "The remaining notes are on the crystal's structure and ground state.", "The crystal lies 18 meV per atom above another structure of this formula, one built by analogy with a form of CaY₂S₄, in space group Pnma."]}, "run_times": {"this_property": ["r²SCAN+rVV10 finite-difference Γ-point phonons with their ground state (14 atoms, 4×4×4 k-mesh): 3.0 min on 16 vCPUs (Intel Xeon).", "r²SCAN DFPT permittivity and Born charges with their ground state (14 atoms, 4×4×4 k-mesh, further k-points of its own for the field's response): 53 s on 16 vCPUs (AMD EPYC).", "r²SCAN+rVV10 single point with band energies (14 atoms, 3×3×3 k-mesh, bands at 56 k-points): 7 s on 16 vCPUs (AMD EPYC).", "Together these used 64 vCPU-minutes."]}}